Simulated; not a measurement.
{"title": "On bare monoclinic HfO₂(-111), one Hf atom takes 3 OCH₃", "sort": "removal by an acid", "process": "A model of a step in thermal atomic layer etching. Materials and reagents are varied systematically, so this pair needn't be a known or workable etch.", "surface": "bare monoclinic HfO₂(-111). The reacting atom is one of the top Hf atoms, chosen for its low coordination. It starts with 6 O as neighbours.", "notation": "Each energy is that of its equation's right side less the left, so it's negative where energy is released. What isn't in square brackets is a gas.", "series": [{"series": "On oxides, a metal atom takes 3 OCH₃", "what_changes": "the surface", "here": "bare monoclinic HfO₂(-111)"}, {"series": "On bare monoclinic HfO₂(-111), one Hf atom takes 3 of an anionic ligand", "what_changes": "the ligand", "here": "OCH₃"}, {"series": "On bare monoclinic HfO₂(-111), one Hf atom takes one OCH₃ after another", "what_changes": "their number", "here": 3}], "method": {"slab": "The slab was cut from the bulk crystal, with 3 trilayers, of which the lowest is held. Its back is bare and relaxed. For this record DFT relaxed all but the 36 held atoms of the slab's 108 (Hf₃₆O₇₂), in a periodic cell of 11.87 by 12.09 Å at 114° (1.31 nm²) that is 27.5 Å high.", "dft": "Plane-wave PAW DFT in our DFT code, with a cutoff of 570 eV (around which the plane waves fade out), the Γ point alone, Gaussian smearing of 0.02 eV and a dipole correction. Each gas is one molecule in a box, at the same cutoff. Structures were converged on r²SCAN+rVV10's own forces, to 0.03 eV/Å unless a doubt says otherwise, by our optimiser, in which a learned potential only chooses the next point. Each energy is then a single point with a search for lower electronic states, magnetic ones included. The values in HSE06-D3(BJ), rev-vdW-DF2, RPBE and ωB97M-V are such single points on r²SCAN+rVV10's structures, and not those methods' own minima or saddles. RPBE has no dispersion term, so can put a state that dispersion binds, as it does a large adsorbed molecule, far too high.", "search": "Each changed surface was searched with the potential PET-MAD-S 1.6, learned from r²SCAN without spin, with D3(BJ) added, in 528 to 768 relaxations from random starts, short hot dynamics, ligands placed anew, hops of anions and hops of protons. Only forms in which every ligand is whole and bonded to the reacting atom, and no other metal atom has moved by over 1.6 Å, were counted. Those counts include a deeper search, from new starts and with more moves of anions, for the surface with 2 OCH₃ on its Hf atom and 2 H on its O atoms and the surface with 3 OCH₃ on its Hf atom and 3 H on its O atoms. Molecules' shapes and spins were searched with the learned potential OrbMol-v2. DFT relaxed the lowest one or few of each, and its own lowest is given. A lower form may exist."}, "known_errors": ["This sort missed our check against whether acetylacetone etches oxide powders continuously, a little or not at all, which tests only an order. Over 9 cases, the energy of an atom's whole removal from one flat face in r²SCAN+rVV10 put 7 of 20 like pairs (35%) in the measured order, where the mark was 75% and chance gives 50%. So these energies alone don't tell which oxides an acid etches. No other acid was tested. Split afterwards, 4 of 6 pairs of one valence were right, but only 3 of the other 14. The likely reason is that these energies lack the entropy of the gas that is used up, and so favour a metal that takes more ligands.", "A search with twice the effort and another seed led DFT to a form of one of the changed surfaces over 0.1 eV lower in 11 of 46 repeated cases (by up to 1.33 eV). Those repeats were made without any deeper search. On halides, slabs with 1.5 to 2.1 times the atoms changed 12 cases' energies by 0.076 eV on average (2.1% of their mean size), and by at most 0.22. VASP, on the same structures and where it found the same total moments, changed 26 cases' energies by 0.035 eV on average (1.3% of their mean size), and by at most 0.18. A finer k-mesh changed 24 cases' energies by 0.007 eV on average (0.2% of their mean size), and by at most 0.08.", "With two or more ligands on the atom, one search alone can miss a far lower form. ", "Molecules and crystals passed our check of the changes between like cases, against measured or tabulated enthalpies, which include the vibrations that these energies lack. r²SCAN+rVV10's mean errors, with their shares of the enthalpies' mean size, were 0.17 eV (5%) for 19 sublimations of halides, 0.10 eV (9%) for 13 gaseous dimers and adducts, 0.31 eV (33%) for 9 gas reactions that each exchange two to four F for Cl (half of it from InF₃ alone) and 0.33 eV (35%) for 4 reactions that form gaseous acetylacetonates. In the first two groups its values mostly lie above the enthalpies. On r²SCAN+rVV10's structures the four shares were 4, 8, 50 and 52% in HSE06-D3(BJ); 11, 10, 39 and 46% in rev-vdW-DF2; 43, 42, 41 and 53% in RPBE; 4, 5, 35 and 24% in ωB97M-V.", "Energies are electronic ones, extrapolated to no smearing, with no zero-point, thermal or entropy terms and no spin–orbit coupling. They hold for this slab and coverage, and the slab's size wasn't varied for this case.", "These are differences between minima. No barrier was calculated, nor any decomposition of the ligands, and each gas is the one written molecule, though some would condense or form larger ones."], "values": [{"quantity": "energy to take up the last ligand from its acid", "definition": "[the surface with 2 OCH₃ on its Hf atom and 2 H on its O atoms] + CH₃OH → [the surface with 3 OCH₃ on its Hf atom and 3 H on its O atoms]", "eV": {"r²SCAN+rVV10": -1.11, "HSE06-D3(BJ)": -1.02, "rev-vdW-DF2": -0.9, "RPBE": -0.1, "ωB97M-V": -1.13}, "agreement": "The 4 methods with dispersion agree on the sign, and span 0.23 eV, or 21% of r²SCAN+rVV10's value. RPBE, without dispersion, has the same sign as r²SCAN+rVV10."}], "notes": ["With 2 OCH₃, 1 of the surface's own O has changed site. That state's energy includes this, on which the methods can differ much.", "With 2 OCH₃, a ligand is mainly bonded to a neighbouring Hf atom.", "In the search for the surface with 3 OCH₃ on its Hf atom and 3 H on its O atoms, the learned potential met a form 0.62 eV below its own lowest, in which a ligand was no longer bonded to the reacting atom, and which DFT didn't calculate. That form was passed over, so the state may be metastable.", "With 3 OCH₃, 1 of the surface's own O has changed site. That state's energy includes this, on which the methods can differ much.", "With 3 OCH₃, a ligand is mainly bonded to a neighbouring Hf atom."], "states": {"about": "All of these are r²SCAN+rVV10's, unless a key names another method. An atom's number is its place in the cell, and a bonded neighbour is any atom within about 1.3 times the sum of the covalent radii. A slab's gap and edges are those of the whole thin slab at its k-points, surface states and underside included, so they aren't the material's own. The dipole is the whole cell's, and is positive where its positive end is on top. Numbers differ from state to state. Positions are those of the reacting atom, its ligands and their bonded neighbours, or of the atoms around a vacancy, with the vacuum along +z.", "each": [{"state": "the starting surface", "formula": "Hf₃₆O₇₂", "bonded_neighbours_Å": {"Hf99": "O106 1.97, O75 1.99, O96 2.11, O78 2.24, O102 2.26, O105 2.26"}, "bonds_that_tie_it_to_the_surface_Å": {"Hf99": [1.97, 1.99, 2.11, 2.24, 2.26, 2.26]}, "bader_charges_e": {"Hf99": 2.69}, "gap_eV": {"r²SCAN+rVV10": 4.56, "HSE06-D3(BJ)": 5.67}, "band_edges_from_the_vacuum_eV": {"r²SCAN+rVV10": {"highest_filled": -6.86, "lowest_empty": -2.3}, "HSE06-D3(BJ)": {"highest_filled": -7.54, "lowest_empty": -1.87}}, "dipole_e_Å": 0.0}, {"state": "the surface with 2 OCH₃ on its Hf atom and 2 H on its O atoms", "formula": "Hf₃₆C₂H₈O₇₄", "other_starts_relaxed_by_dft_lie_higher_by_eV": [0.0, 0.1, 0.47, 0.48, 0.68, 0.68], "bonded_neighbours_Å": {"Hf99": "O75 2.02, O78 2.07, O105 2.16, O102 2.18, O114 2.18, O96 2.19, O109 2.66", "H119": "O79 0.96", "H120": "O107 0.96"}, "bonds_that_tie_it_to_the_surface_Å": {"Hf99": [2.02, 2.07, 2.16, 2.18, 2.19]}, "ligands'_bonds_to_metal_atoms_Å": ["OCH₃: O109–Hf84 2.48, O109–Hf89 2.13, O109–Hf99 2.66", "OCH₃: O114–Hf82 2.17, O114–Hf99 2.18"], "rise_from_its_starting_place_Å": -0.02, "bader_charges_e": {"Hf99": 2.73, "O109": -1.27, "O114": -1.26, "sum over the ligands": -1.43}, "gap_eV": {"r²SCAN+rVV10": 4.41, "HSE06-D3(BJ)": 5.44}, "dipole_e_Å": 0.63}, {"state": "the surface with 3 OCH₃ on its Hf atom and 3 H on its O atoms", "formula": "Hf₃₆C₃H₁₂O₇₅", "other_starts_relaxed_by_dft_lie_higher_by_eV": [0.17, 0.2, 1.09, 1.16, 1.2, 1.27], "bonded_neighbours_Å": {"Hf99": "8 O at 1.97 to 2.58", "H114": "O79 0.96", "H115": "O107 0.96", "H121": "O108 0.96"}, "bonds_that_tie_it_to_the_surface_Å": {"Hf99": [2.18, 2.21, 2.22, 2.28, 2.28]}, "ligands'_bonds_to_metal_atoms_Å": ["OCH₃: O109–Hf84 2.49, O109–Hf89 2.10, O109–Hf99 2.58", "OCH₃: O116–Hf99 1.97", "OCH₃: O122–Hf82 2.07, O122–Hf99 2.26"], "rise_from_its_starting_place_Å": 0.33, "bader_charges_e": {"Hf99": 2.76, "O109": -1.26, "O116": -1.23, "O122": -1.25, "sum over the ligands": -2.06}, "gap_eV": {"r²SCAN+rVV10": 4.01, "HSE06-D3(BJ)": 5.07}, "band_edges_from_the_vacuum_eV": {"r²SCAN+rVV10": {"highest_filled": -5.6, "lowest_empty": -1.59}, "HSE06-D3(BJ)": {"highest_filled": -6.35, "lowest_empty": -1.28}}, "dipole_e_Å": 0.58}, {"state": "CH₃OH", "formula": "CH₄O", "bonded_neighbours_Å": {"H1": "O2 0.96"}, "bader_charges_e": {"H1": 0.56, "O2": -1.11}}]}, "run_times": ["r²SCAN+rVV10 relaxation in our DFT code, with the learned potential PET-MAD choosing the steps, 15 runs (108 to 126 atoms): 40 to 525 s each on 16 vCPUs (AMD EPYC, Intel Xeon).", "r²SCAN+rVV10 single point in our DFT code, with a search for lower electronic states, 15 runs (108 to 126 atoms): 88 to 521 s each on 16 vCPUs (AMD EPYC, AMD EPYC 9755, Intel Xeon, Intel Xeon 6975P-C).", "search for low forms with the learned potential PET-MAD and D3(BJ), 6 runs (111 to 126 atoms): 1,086 to 4,266 s each on 16 vCPUs (AMD EPYC, Intel Xeon).", "search for low forms with the learned potential PET-MAD and D3(BJ), 2 runs (108 to 111 atoms): 1,807 to 2,414 s each on 32 vCPUs (AMD EPYC).", "rev-vdW-DF2 single point in our DFT code, with a search for lower electronic states, 3 runs (108 to 126 atoms): 42 to 259 s each on 16 vCPUs (AMD EPYC, Intel Xeon, Intel Xeon 6975P-C).", "RPBE single point in our DFT code, with a search for lower electronic states, 3 runs (108 to 126 atoms): 43 to 97 s each on 16 vCPUs (AMD EPYC, Intel Xeon, Intel Xeon 6975P-C).", "HSE06-D3(BJ) single point in our DFT code, with a search for lower electronic states (108 atoms): 19 s on one H200.", "ωB97M-V single point in our DFT code, with a search for lower electronic states (108 atoms): 45 s on one H200.", "HSE06-D3(BJ) single point in our DFT code, with a search for lower electronic states, 2 runs (120 to 126 atoms): 1,383 to 1,932 s each on 16 vCPUs (Intel Xeon).", "ωB97M-V single point in our DFT code, with a search for lower electronic states, 2 runs (120 to 126 atoms): 5,022 to 5,219 s each on 16 vCPUs (Intel Xeon).", "search for a molecule's low forms with the learned potential OrbMol-v2 (6 atoms): 9 s on 8 vCPUs (Intel Xeon).", "r²SCAN+rVV10 relaxation of a molecule in our DFT code, with the learned potential OrbMol-v2 choosing the steps (6 atoms): 14 s on 16 vCPUs (AMD EPYC).", "r²SCAN+rVV10 single point of a molecule in our DFT code, with a search for lower electronic states (6 atoms): 38 s on 8 vCPUs (AMD EPYC).", "rev-vdW-DF2 single point of a molecule in our DFT code, with a search for lower electronic states (6 atoms): 20 s on 8 vCPUs (AMD EPYC).", "RPBE single point of a molecule in our DFT code, with a search for lower electronic states (6 atoms): 15 s on 8 vCPUs (AMD EPYC).", "HSE06-D3(BJ) single point of a molecule in our DFT code, with a search for lower electronic states (6 atoms): 24 s on 8 vCPUs (AMD EPYC).", "ωB97M-V single point of a molecule in our DFT code, with a search for lower electronic states (6 atoms): 80 s on 8 vCPUs (AMD EPYC)."]}